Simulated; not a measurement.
{"series": "one dangling bond's passivants (at H151, a dangling bond on Si, backed by three C) in a stack of Al₂O₃ on 4H-SiC(0001), by the passivant", "what_changes": "the passivant", "about": "These values are gathered from the members' own records, and the series may have further members that aren't given here. A pair of members is compared in the methods that have both. The methods disagree on it if two put it in opposite orders, each by more than any stated margin, and it's otherwise too close to tell if one is within that margin. Signs are counted likewise. A percentage is null where the mean size is within the margin. Agreement between methods doesn't show that they're right.", "quantities": [{"quantity": "the energy that passivation takes up, in eV, with atoms exchanged with their elements and the Fermi level at mid-gap in 4H-SiC", "methods_and_checks": ["Plane-wave PAW DFT, with waves that fade out about a cutoff of 510 eV and end at 561, the one k-point (¼, ¼, ¼) and 0.01 eV of Gaussian smearing. The meta-GGA r²SCAN and the screened hybrid HSE06 each relaxed all the atoms, at a fixed lattice. The learned potential PET-MAD proposed the forms. Each defect is in its lowest held charge, and a group such as OH is whole unless a note says otherwise. A layer's band edges are calculated apart, in the same functional on a k-mesh, and lined up by the potential at its inner atoms. They are the bulk material's, and lack a thin layer's confinement, though a monolayer's are those of the lone sheet. A crystal's have r²SCAN's shift from spin–orbit coupling, which nothing else has, and a glass's lie in the tails of its bands. Against 10 measured activation energies of H₂'s reaction with dangling bonds and of the H's loss, with zero-point terms, HSE06 was 0.35 eV off on average (16% of their size). That missed our marks, but beat predicting no change between like cases. The others' mean misses were: HISS 0.36 eV (17%), r²SCAN 0.39 eV (18%). At the Si and Ge of a channel, its barriers counted from H₂ in the gas were on average 0.33 eV too low (21%), and its energies to free an H atom 0.48 eV too high (18%). Some of the measured barriers count from H₂ dissolved in the oxide, which could move that first error by 0.1 eV (6%) either way. Those are all in Si, SiGe, SiC or SiO₂, and no other material's, passivant's or step's energy was checked. r²SCAN's anharmonic X–H stretches were on average 2.6% from 12 measured ones, some of them on free surfaces. That failed our check, as it did no better between like cases than predicting no change. Against 10 measured levels of dangling bonds at Si and SiC under SiO₂, HSE06 was 0.58 eV off on average (28% of the gap). That failed our check, as it did no better between like cases than predicting no change. On Si its +1/0 levels were on average 0.31 eV too low (28%), and its 0/−1 levels 0.13 eV too high (12%). On SiC those of a C adatom over a second-layer C, which may not be the measured centre, were 2.01 eV too high (62%). On the hollow site, which was tried afterwards, its +1/0 level was 0.43 eV too low (13%), and its 0/−1 level 0.92 eV too high (28%). Against 46 measured levels of main-group defects in bulk crystals, placed in the middle of such stacks' channels, HSE06 gave a value for 43, and was 0.13 eV off on average (7% of the gap). That missed our marks, but beat predicting no change between like cases. Against 24 measured levels of transition metals placed likewise, HSE06 was 0.18 eV off on average (13% of the gap). That passed our check. Against 9 measured levels in insulators, which are less surely assigned, HSE06 gave a value for 7, and was 0.54 eV off on average (8% of the insulator's calculated gap), mostly too low. That missed our marks, but beat predicting no change between like cases. Against 36 measured valence offsets at insulators, HSE06 was 0.73 eV off on average (36% of their size), mostly too low. That missed our marks, but beat predicting no change between like cases. HSE06's isotropic hyperfine couplings were a median of 22% from 9 measured ones. That missed our marks, but beat predicting no change between like cases. For Al₂O₃ on 4H-SiC(0001), the HSE06 barrier for holes from 4H-SiC into amorphous Al₂O₃, at its (0001) face, is 0.25 eV (14%) under one laboratory's measurement. For Al₂O₃ on 4H-SiC(0001), the HSE06 barrier for electrons from 4H-SiC into amorphous Al₂O₃, at its (0001) face, is 0.89 eV (57%) under one laboratory's measurement. On Al₂O₃ on 4H-SiC(0001): The disorder of so small a cell leaves a built-in field of about 0.9 V/nm in the film, in HSE06, which shifts its levels with depth."], "members": [{"member": "B in place of the Si", "note": "At mid-gap HSE06 has the charge +1 when bare, and 0 with the passivant.", "HSE06": -0.33, "HISS": -0.16, "r²SCAN": -0.33}, {"member": "Cl", "note": "At mid-gap HSE06 has the charge +1 when bare, and 0 with the passivant. The stack was built round an H atom at this site, so a larger passivant may have less room than one that was there as the insulator grew.", "HSE06": -1.28, "HISS": -1.45, "r²SCAN": -1.48}, {"member": "F", "note": "At mid-gap HSE06 has the charge +1 when bare, and 0 with the passivant. The stack was built round an H atom at this site, so a larger passivant may have less room than one that was there as the insulator grew.", "HSE06": -5.28, "HISS": -5.54, "r²SCAN": -5.49}, {"member": "H", "note": "At mid-gap HSE06 has the charge +1 when bare, and 0 with the passivant.", "HSE06": -1.39, "HISS": -1.44, "r²SCAN": -1.43}, {"member": "N in place of the Si", "note": "At mid-gap HSE06 has the charge +1 when bare, and 0 with the passivant.", "HSE06": 3.06, "HISS": 3.43, "r²SCAN": 3.03}, {"member": "NH₂", "note": "At mid-gap HSE06 has the charge +1 when bare, and 0 with the passivant. The stack was built round an H atom at this site, so a larger passivant may have less room than one that was there as the insulator grew. In HSE06 the passivant isn't only a cap, as it also bonds to other atoms: in charge 0, Al264. Such a charge's energies aren't those of one bond.", "HSE06": -2.17, "HISS": -2.39, "r²SCAN": -2.29}, {"member": "OH", "note": "At mid-gap HSE06 has the charge +1 when bare, and 0 with the passivant. The stack was built round an H atom at this site, so a larger passivant may have less room than one that was there as the insulator grew. In HSE06 the passivant isn't only a cap, as it also bonds to other atoms: in charge 0, Al264. Such a charge's energies aren't those of one bond.", "HSE06": -4.47, "HISS": -4.73, "r²SCAN": -4.64}, {"member": "P in place of the Si", "note": "At mid-gap HSE06 has the charge +1 when bare, and 0 with the passivant. With the passivant: In HSE06's charge −2 every held start rebonded, so that the defect left the site at which it was made, or spread into the glass. A level to a charge that stayed includes that rearrangement, which needn't be undone when the carrier returns.", "HSE06": -0.28, "HISS": -0.19, "r²SCAN": -0.28}, {"member": "SH", "note": "At mid-gap HSE06 has the charge +1 when bare, and 0 with the passivant. The stack was built round an H atom at this site, so a larger passivant may have less room than one that was there as the insulator grew. In HSE06 the passivant isn't only a cap, as it also bonds to other atoms: in charge +2, O213; in charge +1, Al200; in charge 0, Al200 and Al264. Such a charge's energies aren't those of one bond. In HSE06's charge +2 the group has come apart, as H287 has left it. In HSE06's charge +1 the group has come apart, as H287 has left it. With the passivant: In HSE06's charge +2 and +1 every held start rebonded, so that the defect left the site at which it was made, or spread into the glass. A level to a charge that stayed includes that rearrangement, which needn't be undone when the carrier returns. With the passivant: In r²SCAN charge 0 lies 0.16 eV lower, by its relaxation alone, once the defect has moved to a site nearby, which isn't counted here.", "HSE06": 0.13, "HISS": -0.02, "r²SCAN": 0.08}], "agreement": {"margin": 0.05, "all methods": {"on_each_member's_sign": {"agree": 8, "disagree": 0, "too_close_to_tell": 1}, "on_each_pair's_order": {"agree": 34, "disagree": 0, "too_close_to_tell": 2}}, "HISS against HSE06": {"on_each_member's_sign": {"agree": 8, "disagree": 0, "too_close_to_tell": 1}, "on_each_pair's_order": {"agree": 34, "disagree": 0, "too_close_to_tell": 2}, "mean_difference": -0.0533, "mean_absolute_difference_as_percent_of_the_mean_size": 9.5, "mean_absolute_difference_in_changes_between_members_as_percent_of_their_mean_size": 8.8}, "r²SCAN against HSE06": {"on_each_member's_sign": {"agree": 9, "disagree": 0}, "on_each_pair's_order": {"agree": 34, "disagree": 0, "too_close_to_tell": 2}, "mean_difference": -0.0911, "mean_absolute_difference_as_percent_of_the_mean_size": 4.5, "mean_absolute_difference_in_changes_between_members_as_percent_of_their_mean_size": 3.5}}}, {"quantity": "the binding energy against the free atoms or radicals, in eV, with the Fermi level at mid-gap in 4H-SiC", "methods_and_checks": ["Plane-wave PAW DFT, with waves that fade out about a cutoff of 510 eV and end at 561, the one k-point (¼, ¼, ¼) and 0.01 eV of Gaussian smearing. The meta-GGA r²SCAN and the screened hybrid HSE06 each relaxed all the atoms, at a fixed lattice. The learned potential PET-MAD proposed the forms. Each defect is in its lowest held charge, and a group such as OH is whole unless a note says otherwise. A layer's band edges are calculated apart, in the same functional on a k-mesh, and lined up by the potential at its inner atoms. They are the bulk material's, and lack a thin layer's confinement, though a monolayer's are those of the lone sheet. A crystal's have r²SCAN's shift from spin–orbit coupling, which nothing else has, and a glass's lie in the tails of its bands. Against 10 measured activation energies of H₂'s reaction with dangling bonds and of the H's loss, with zero-point terms, HSE06 was 0.35 eV off on average (16% of their size). That missed our marks, but beat predicting no change between like cases. The others' mean misses were: HISS 0.36 eV (17%), r²SCAN 0.39 eV (18%). At the Si and Ge of a channel, its barriers counted from H₂ in the gas were on average 0.33 eV too low (21%), and its energies to free an H atom 0.48 eV too high (18%). Some of the measured barriers count from H₂ dissolved in the oxide, which could move that first error by 0.1 eV (6%) either way. Those are all in Si, SiGe, SiC or SiO₂, and no other material's, passivant's or step's energy was checked. r²SCAN's anharmonic X–H stretches were on average 2.6% from 12 measured ones, some of them on free surfaces. That failed our check, as it did no better between like cases than predicting no change. Against 10 measured levels of dangling bonds at Si and SiC under SiO₂, HSE06 was 0.58 eV off on average (28% of the gap). That failed our check, as it did no better between like cases than predicting no change. On Si its +1/0 levels were on average 0.31 eV too low (28%), and its 0/−1 levels 0.13 eV too high (12%). On SiC those of a C adatom over a second-layer C, which may not be the measured centre, were 2.01 eV too high (62%). On the hollow site, which was tried afterwards, its +1/0 level was 0.43 eV too low (13%), and its 0/−1 level 0.92 eV too high (28%). Against 46 measured levels of main-group defects in bulk crystals, placed in the middle of such stacks' channels, HSE06 gave a value for 43, and was 0.13 eV off on average (7% of the gap). That missed our marks, but beat predicting no change between like cases. Against 24 measured levels of transition metals placed likewise, HSE06 was 0.18 eV off on average (13% of the gap). That passed our check. Against 9 measured levels in insulators, which are less surely assigned, HSE06 gave a value for 7, and was 0.54 eV off on average (8% of the insulator's calculated gap), mostly too low. That missed our marks, but beat predicting no change between like cases. Against 36 measured valence offsets at insulators, HSE06 was 0.73 eV off on average (36% of their size), mostly too low. That missed our marks, but beat predicting no change between like cases. HSE06's isotropic hyperfine couplings were a median of 22% from 9 measured ones. That missed our marks, but beat predicting no change between like cases. For Al₂O₃ on 4H-SiC(0001), the HSE06 barrier for holes from 4H-SiC into amorphous Al₂O₃, at its (0001) face, is 0.25 eV (14%) under one laboratory's measurement. For Al₂O₃ on 4H-SiC(0001), the HSE06 barrier for electrons from 4H-SiC into amorphous Al₂O₃, at its (0001) face, is 0.89 eV (57%) under one laboratory's measurement. On Al₂O₃ on 4H-SiC(0001): The disorder of so small a cell leaves a built-in field of about 0.9 V/nm in the film, in HSE06, which shifts its levels with depth."], "members": [{"member": "Cl", "note": "At mid-gap HSE06 has the charge +1 when bare, and 0 with the passivant. The stack was built round an H atom at this site, so a larger passivant may have less room than one that was there as the insulator grew.", "HSE06": 2.58, "HISS": 2.66, "r²SCAN": 2.77}, {"member": "F", "note": "At mid-gap HSE06 has the charge +1 when bare, and 0 with the passivant. The stack was built round an H atom at this site, so a larger passivant may have less room than one that was there as the insulator grew.", "HSE06": 6.06, "HISS": 6.19, "r²SCAN": 6.35}, {"member": "H", "note": "At mid-gap HSE06 has the charge +1 when bare, and 0 with the passivant.", "HSE06": 3.65, "HISS": 3.7, "r²SCAN": 3.77}, {"member": "NH₂", "note": "At mid-gap HSE06 has the charge +1 when bare, and 0 with the passivant. The stack was built round an H atom at this site, so a larger passivant may have less room than one that was there as the insulator grew. In HSE06 the passivant isn't only a cap, as it also bonds to other atoms: in charge 0, Al264. Such a charge's energies aren't those of one bond.", "HSE06": 3.65, "HISS": 3.75, "r²SCAN": 3.77}, {"member": "OH", "note": "At mid-gap HSE06 has the charge +1 when bare, and 0 with the passivant. The stack was built round an H atom at this site, so a larger passivant may have less room than one that was there as the insulator grew. In HSE06 the passivant isn't only a cap, as it also bonds to other atoms: in charge 0, Al264. Such a charge's energies aren't those of one bond.", "HSE06": 4.86, "HISS": 4.96, "r²SCAN": 5.09}, {"member": "SH", "note": "At mid-gap HSE06 has the charge +1 when bare, and 0 with the passivant. The stack was built round an H atom at this site, so a larger passivant may have less room than one that was there as the insulator grew. In HSE06 the passivant isn't only a cap, as it also bonds to other atoms: in charge +2, O213; in charge +1, Al200; in charge 0, Al200 and Al264. Such a charge's energies aren't those of one bond. In HSE06's charge +2 the group has come apart, as H287 has left it. In HSE06's charge +1 the group has come apart, as H287 has left it. With the passivant: In HSE06's charge +2 and +1 every held start rebonded, so that the defect left the site at which it was made, or spread into the glass. A level to a charge that stayed includes that rearrangement, which needn't be undone when the carrier returns. With the passivant: In r²SCAN charge 0 lies 0.16 eV lower, by its relaxation alone, once the defect has moved to a site nearby, which isn't counted here.", "HSE06": 1.22, "HISS": 1.25, "r²SCAN": 1.36}], "agreement": {"margin": 0.05, "all methods": {"on_each_member's_sign": {"agree": 6, "disagree": 0}, "on_each_pair's_order": {"agree": 14, "disagree": 0, "too_close_to_tell": 1}}, "HISS against HSE06": {"on_each_member's_sign": {"agree": 6, "disagree": 0}, "on_each_pair's_order": {"agree": 14, "disagree": 0, "too_close_to_tell": 1}, "mean_difference": 0.0817, "mean_absolute_difference_as_percent_of_the_mean_size": 2.2, "mean_absolute_difference_in_changes_between_members_as_percent_of_their_mean_size": 2.2}, "r²SCAN against HSE06": {"on_each_member's_sign": {"agree": 6, "disagree": 0}, "on_each_pair's_order": {"agree": 14, "disagree": 0, "too_close_to_tell": 1}, "mean_difference": 0.182, "mean_absolute_difference_as_percent_of_the_mean_size": 5.0, "mean_absolute_difference_in_changes_between_members_as_percent_of_their_mean_size": 4.0}}}, {"quantity": "the level +2/+1 with the passivant, in eV over the valence edge of 4H-SiC", "methods_and_checks": ["Plane-wave PAW DFT, with waves that fade out about a cutoff of 510 eV and end at 561, the one k-point (¼, ¼, ¼) and 0.01 eV of Gaussian smearing. The meta-GGA r²SCAN and the screened hybrid HSE06 each relaxed all the atoms, at a fixed lattice. The learned potential PET-MAD proposed the forms. Each defect is in its lowest held charge, and a group such as OH is whole unless a note says otherwise. A layer's band edges are calculated apart, in the same functional on a k-mesh, and lined up by the potential at its inner atoms. They are the bulk material's, and lack a thin layer's confinement, though a monolayer's are those of the lone sheet. A crystal's have r²SCAN's shift from spin–orbit coupling, which nothing else has, and a glass's lie in the tails of its bands. Against 10 measured activation energies of H₂'s reaction with dangling bonds and of the H's loss, with zero-point terms, HSE06 was 0.35 eV off on average (16% of their size). That missed our marks, but beat predicting no change between like cases. The others' mean misses were: HISS 0.36 eV (17%), r²SCAN 0.39 eV (18%). At the Si and Ge of a channel, its barriers counted from H₂ in the gas were on average 0.33 eV too low (21%), and its energies to free an H atom 0.48 eV too high (18%). Some of the measured barriers count from H₂ dissolved in the oxide, which could move that first error by 0.1 eV (6%) either way. Those are all in Si, SiGe, SiC or SiO₂, and no other material's, passivant's or step's energy was checked. r²SCAN's anharmonic X–H stretches were on average 2.6% from 12 measured ones, some of them on free surfaces. That failed our check, as it did no better between like cases than predicting no change. Against 10 measured levels of dangling bonds at Si and SiC under SiO₂, HSE06 was 0.58 eV off on average (28% of the gap). That failed our check, as it did no better between like cases than predicting no change. On Si its +1/0 levels were on average 0.31 eV too low (28%), and its 0/−1 levels 0.13 eV too high (12%). On SiC those of a C adatom over a second-layer C, which may not be the measured centre, were 2.01 eV too high (62%). On the hollow site, which was tried afterwards, its +1/0 level was 0.43 eV too low (13%), and its 0/−1 level 0.92 eV too high (28%). Against 46 measured levels of main-group defects in bulk crystals, placed in the middle of such stacks' channels, HSE06 gave a value for 43, and was 0.13 eV off on average (7% of the gap). That missed our marks, but beat predicting no change between like cases. Against 24 measured levels of transition metals placed likewise, HSE06 was 0.18 eV off on average (13% of the gap). That passed our check. Against 9 measured levels in insulators, which are less surely assigned, HSE06 gave a value for 7, and was 0.54 eV off on average (8% of the insulator's calculated gap), mostly too low. That missed our marks, but beat predicting no change between like cases. Against 36 measured valence offsets at insulators, HSE06 was 0.73 eV off on average (36% of their size), mostly too low. That missed our marks, but beat predicting no change between like cases. HSE06's isotropic hyperfine couplings were a median of 22% from 9 measured ones. That missed our marks, but beat predicting no change between like cases. For Al₂O₃ on 4H-SiC(0001), the HSE06 barrier for holes from 4H-SiC into amorphous Al₂O₃, at its (0001) face, is 0.25 eV (14%) under one laboratory's measurement. For Al₂O₃ on 4H-SiC(0001), the HSE06 barrier for electrons from 4H-SiC into amorphous Al₂O₃, at its (0001) face, is 0.89 eV (57%) under one laboratory's measurement. On Al₂O₃ on 4H-SiC(0001): The disorder of so small a cell leaves a built-in field of about 0.9 V/nm in the film, in HSE06, which shifts its levels with depth."], "members": [{"member": "N in place of the Si", "HSE06": -0.26, "HISS": -0.25, "TASK": -0.46, "r²SCAN": -0.43}, {"member": "P in place of the Si", "note": "With the passivant: In HSE06's charge −2 every held start rebonded, so that the defect left the site at which it was made, or spread into the glass. A level to a charge that stayed includes that rearrangement, which needn't be undone when the carrier returns.", "HSE06": -0.05, "HISS": 0.12, "TASK": -0.34, "r²SCAN": -0.42}, {"member": "SH", "note": "In HSE06 these two charges are never the lowest together. The stack was built round an H atom at this site, so a larger passivant may have less room than one that was there as the insulator grew. In HSE06 the passivant isn't only a cap, as it also bonds to other atoms: in charge +2, O213; in charge +1, Al200; in charge 0, Al200 and Al264. Such a charge's energies aren't those of one bond. In HSE06's charge +2 the group has come apart, as H287 has left it. In HSE06's charge +1 the group has come apart, as H287 has left it. With the passivant: In HSE06's charge +2 and +1 every held start rebonded, so that the defect left the site at which it was made, or spread into the glass. A level to a charge that stayed includes that rearrangement, which needn't be undone when the carrier returns. With the passivant: In r²SCAN charge 0 lies 0.16 eV lower, by its relaxation alone, once the defect has moved to a site nearby, which isn't counted here.", "HSE06": 0.72, "HISS": 1.03, "TASK": 0.1, "r²SCAN": 0.12}], "agreement": {"margin": 0.05, "HISS against HSE06": {"on_each_member's_sign": {"agree": 2, "disagree": 0, "too_close_to_tell": 1}, "on_each_pair's_order": {"agree": 3, "disagree": 0}, "mean_difference": 0.163, "mean_absolute_difference_as_percent_of_the_mean_size": 47.6, "mean_absolute_difference_in_changes_between_members_as_percent_of_their_mean_size": 30.6}, "TASK against HSE06": {"on_each_member's_sign": {"agree": 2, "disagree": 0, "too_close_to_tell": 1}, "on_each_pair's_order": {"agree": 3, "disagree": 0}, "mean_difference": -0.37, "mean_absolute_difference_as_percent_of_the_mean_size": 107.8, "mean_absolute_difference_in_changes_between_members_as_percent_of_their_mean_size": 42.9}, "r²SCAN against HSE06": {"on_each_member's_sign": {"agree": 2, "disagree": 0, "too_close_to_tell": 1}, "on_each_pair's_order": {"agree": 2, "disagree": 0, "too_close_to_tell": 1}, "mean_difference": -0.38, "mean_absolute_difference_as_percent_of_the_mean_size": 110.7, "mean_absolute_difference_in_changes_between_members_as_percent_of_their_mean_size": 43.9}}}, {"quantity": "the level +1/0 with the passivant, in eV over the valence edge of 4H-SiC", "methods_and_checks": ["Plane-wave PAW DFT, with waves that fade out about a cutoff of 510 eV and end at 561, the one k-point (¼, ¼, ¼) and 0.01 eV of Gaussian smearing. The meta-GGA r²SCAN and the screened hybrid HSE06 each relaxed all the atoms, at a fixed lattice. The learned potential PET-MAD proposed the forms. Each defect is in its lowest held charge, and a group such as OH is whole unless a note says otherwise. A layer's band edges are calculated apart, in the same functional on a k-mesh, and lined up by the potential at its inner atoms. They are the bulk material's, and lack a thin layer's confinement, though a monolayer's are those of the lone sheet. A crystal's have r²SCAN's shift from spin–orbit coupling, which nothing else has, and a glass's lie in the tails of its bands. Against 10 measured activation energies of H₂'s reaction with dangling bonds and of the H's loss, with zero-point terms, HSE06 was 0.35 eV off on average (16% of their size). That missed our marks, but beat predicting no change between like cases. The others' mean misses were: HISS 0.36 eV (17%), r²SCAN 0.39 eV (18%). At the Si and Ge of a channel, its barriers counted from H₂ in the gas were on average 0.33 eV too low (21%), and its energies to free an H atom 0.48 eV too high (18%). Some of the measured barriers count from H₂ dissolved in the oxide, which could move that first error by 0.1 eV (6%) either way. Those are all in Si, SiGe, SiC or SiO₂, and no other material's, passivant's or step's energy was checked. r²SCAN's anharmonic X–H stretches were on average 2.6% from 12 measured ones, some of them on free surfaces. That failed our check, as it did no better between like cases than predicting no change. Against 10 measured levels of dangling bonds at Si and SiC under SiO₂, HSE06 was 0.58 eV off on average (28% of the gap). That failed our check, as it did no better between like cases than predicting no change. On Si its +1/0 levels were on average 0.31 eV too low (28%), and its 0/−1 levels 0.13 eV too high (12%). On SiC those of a C adatom over a second-layer C, which may not be the measured centre, were 2.01 eV too high (62%). On the hollow site, which was tried afterwards, its +1/0 level was 0.43 eV too low (13%), and its 0/−1 level 0.92 eV too high (28%). Against 46 measured levels of main-group defects in bulk crystals, placed in the middle of such stacks' channels, HSE06 gave a value for 43, and was 0.13 eV off on average (7% of the gap). That missed our marks, but beat predicting no change between like cases. Against 24 measured levels of transition metals placed likewise, HSE06 was 0.18 eV off on average (13% of the gap). That passed our check. Against 9 measured levels in insulators, which are less surely assigned, HSE06 gave a value for 7, and was 0.54 eV off on average (8% of the insulator's calculated gap), mostly too low. That missed our marks, but beat predicting no change between like cases. Against 36 measured valence offsets at insulators, HSE06 was 0.73 eV off on average (36% of their size), mostly too low. That missed our marks, but beat predicting no change between like cases. HSE06's isotropic hyperfine couplings were a median of 22% from 9 measured ones. That missed our marks, but beat predicting no change between like cases. For Al₂O₃ on 4H-SiC(0001), the HSE06 barrier for holes from 4H-SiC into amorphous Al₂O₃, at its (0001) face, is 0.25 eV (14%) under one laboratory's measurement. For Al₂O₃ on 4H-SiC(0001), the HSE06 barrier for electrons from 4H-SiC into amorphous Al₂O₃, at its (0001) face, is 0.89 eV (57%) under one laboratory's measurement. On Al₂O₃ on 4H-SiC(0001): The disorder of so small a cell leaves a built-in field of about 0.9 V/nm in the film, in HSE06, which shifts its levels with depth."], "members": [{"member": "N in place of the Si", "HSE06": 0.8, "HISS": 1.06, "TASK": 0.44, "r²SCAN": 0.46}, {"member": "P in place of the Si", "note": "With the passivant: In HSE06's charge −2 every held start rebonded, so that the defect left the site at which it was made, or spread into the glass. A level to a charge that stayed includes that rearrangement, which needn't be undone when the carrier returns.", "HSE06": 0.65, "HISS": 0.99, "TASK": 0.3, "r²SCAN": 0.29}, {"member": "SH", "note": "In HSE06 these two charges are never the lowest together. The stack was built round an H atom at this site, so a larger passivant may have less room than one that was there as the insulator grew. In HSE06 the passivant isn't only a cap, as it also bonds to other atoms: in charge +2, O213; in charge +1, Al200; in charge 0, Al200 and Al264. Such a charge's energies aren't those of one bond. In HSE06's charge +2 the group has come apart, as H287 has left it. In HSE06's charge +1 the group has come apart, as H287 has left it. With the passivant: In HSE06's charge +2 and +1 every held start rebonded, so that the defect left the site at which it was made, or spread into the glass. A level to a charge that stayed includes that rearrangement, which needn't be undone when the carrier returns. With the passivant: In r²SCAN charge 0 lies 0.16 eV lower, by its relaxation alone, once the defect has moved to a site nearby, which isn't counted here.", "HSE06": 0.61, "HISS": 0.8, "TASK": 0.08, "r²SCAN": 0.22}], "agreement": {"margin": 0.05, "HISS against HSE06": {"on_each_member's_sign": {"agree": 3, "disagree": 0}, "on_each_pair's_order": {"agree": 2, "disagree": 0, "too_close_to_tell": 1}, "mean_difference": 0.263, "mean_absolute_difference_as_percent_of_the_mean_size": 38.3, "mean_absolute_difference_in_changes_between_members_as_percent_of_their_mean_size": 78.9}, "TASK against HSE06": {"on_each_member's_sign": {"agree": 3, "disagree": 0}, "on_each_pair's_order": {"agree": 2, "disagree": 0, "too_close_to_tell": 1}, "mean_difference": -0.413, "mean_absolute_difference_as_percent_of_the_mean_size": 60.2, "mean_absolute_difference_in_changes_between_members_as_percent_of_their_mean_size": 94.7}, "r²SCAN against HSE06": {"on_each_member's_sign": {"agree": 3, "disagree": 0}, "on_each_pair's_order": {"agree": 2, "disagree": 0, "too_close_to_tell": 1}, "mean_difference": -0.363, "mean_absolute_difference_as_percent_of_the_mean_size": 52.9, "mean_absolute_difference_in_changes_between_members_as_percent_of_their_mean_size": 26.3}}}, {"quantity": "the level 0/−1 with the passivant, in eV over the valence edge of 4H-SiC", "methods_and_checks": ["Plane-wave PAW DFT, with waves that fade out about a cutoff of 510 eV and end at 561, the one k-point (¼, ¼, ¼) and 0.01 eV of Gaussian smearing. The meta-GGA r²SCAN and the screened hybrid HSE06 each relaxed all the atoms, at a fixed lattice. The learned potential PET-MAD proposed the forms. Each defect is in its lowest held charge, and a group such as OH is whole unless a note says otherwise. A layer's band edges are calculated apart, in the same functional on a k-mesh, and lined up by the potential at its inner atoms. They are the bulk material's, and lack a thin layer's confinement, though a monolayer's are those of the lone sheet. A crystal's have r²SCAN's shift from spin–orbit coupling, which nothing else has, and a glass's lie in the tails of its bands. Against 10 measured activation energies of H₂'s reaction with dangling bonds and of the H's loss, with zero-point terms, HSE06 was 0.35 eV off on average (16% of their size). That missed our marks, but beat predicting no change between like cases. The others' mean misses were: HISS 0.36 eV (17%), r²SCAN 0.39 eV (18%). At the Si and Ge of a channel, its barriers counted from H₂ in the gas were on average 0.33 eV too low (21%), and its energies to free an H atom 0.48 eV too high (18%). Some of the measured barriers count from H₂ dissolved in the oxide, which could move that first error by 0.1 eV (6%) either way. Those are all in Si, SiGe, SiC or SiO₂, and no other material's, passivant's or step's energy was checked. r²SCAN's anharmonic X–H stretches were on average 2.6% from 12 measured ones, some of them on free surfaces. That failed our check, as it did no better between like cases than predicting no change. Against 10 measured levels of dangling bonds at Si and SiC under SiO₂, HSE06 was 0.58 eV off on average (28% of the gap). That failed our check, as it did no better between like cases than predicting no change. On Si its +1/0 levels were on average 0.31 eV too low (28%), and its 0/−1 levels 0.13 eV too high (12%). On SiC those of a C adatom over a second-layer C, which may not be the measured centre, were 2.01 eV too high (62%). On the hollow site, which was tried afterwards, its +1/0 level was 0.43 eV too low (13%), and its 0/−1 level 0.92 eV too high (28%). Against 46 measured levels of main-group defects in bulk crystals, placed in the middle of such stacks' channels, HSE06 gave a value for 43, and was 0.13 eV off on average (7% of the gap). That missed our marks, but beat predicting no change between like cases. Against 24 measured levels of transition metals placed likewise, HSE06 was 0.18 eV off on average (13% of the gap). That passed our check. Against 9 measured levels in insulators, which are less surely assigned, HSE06 gave a value for 7, and was 0.54 eV off on average (8% of the insulator's calculated gap), mostly too low. That missed our marks, but beat predicting no change between like cases. Against 36 measured valence offsets at insulators, HSE06 was 0.73 eV off on average (36% of their size), mostly too low. That missed our marks, but beat predicting no change between like cases. HSE06's isotropic hyperfine couplings were a median of 22% from 9 measured ones. That missed our marks, but beat predicting no change between like cases. For Al₂O₃ on 4H-SiC(0001), the HSE06 barrier for holes from 4H-SiC into amorphous Al₂O₃, at its (0001) face, is 0.25 eV (14%) under one laboratory's measurement. For Al₂O₃ on 4H-SiC(0001), the HSE06 barrier for electrons from 4H-SiC into amorphous Al₂O₃, at its (0001) face, is 0.89 eV (57%) under one laboratory's measurement. On Al₂O₃ on 4H-SiC(0001): The disorder of so small a cell leaves a built-in field of about 0.9 V/nm in the film, in HSE06, which shifts its levels with depth."], "members": [{"member": "N in place of the Si", "note": "In HSE06 these two charges are never the lowest together.", "HSE06": 3.12, "HISS": 3.42, "TASK": 2.52, "r²SCAN": 2.5}, {"member": "P in place of the Si", "note": "In HSE06 these two charges are never the lowest together. With the passivant: In HSE06's charge −2 every held start rebonded, so that the defect left the site at which it was made, or spread into the glass. A level to a charge that stayed includes that rearrangement, which needn't be undone when the carrier returns.", "HSE06": 4.05, "HISS": 4.56, "TASK": 3.76, "r²SCAN": 3.51}], "agreement": {"margin": 0.05, "HISS against HSE06": {"on_each_member's_sign": {"agree": 2, "disagree": 0}, "on_each_pair's_order": {"agree": 1, "disagree": 0}, "mean_difference": 0.405, "mean_absolute_difference_as_percent_of_the_mean_size": 11.3, "mean_absolute_difference_in_changes_between_members_as_percent_of_their_mean_size": 22.6}, "TASK against HSE06": {"on_each_member's_sign": {"agree": 2, "disagree": 0}, "on_each_pair's_order": {"agree": 1, "disagree": 0}, "mean_difference": -0.445, "mean_absolute_difference_as_percent_of_the_mean_size": 12.4, "mean_absolute_difference_in_changes_between_members_as_percent_of_their_mean_size": 33.3}, "r²SCAN against HSE06": {"on_each_member's_sign": {"agree": 2, "disagree": 0}, "on_each_pair's_order": {"agree": 1, "disagree": 0}, "mean_difference": -0.58, "mean_absolute_difference_as_percent_of_the_mean_size": 16.2, "mean_absolute_difference_in_changes_between_members_as_percent_of_their_mean_size": 8.6}}}, {"quantity": "the level 0/−2 with the passivant, in eV over the valence edge of 4H-SiC", "methods_and_checks": ["Plane-wave PAW DFT, with waves that fade out about a cutoff of 510 eV and end at 561, the one k-point (¼, ¼, ¼) and 0.01 eV of Gaussian smearing. The meta-GGA r²SCAN and the screened hybrid HSE06 each relaxed all the atoms, at a fixed lattice. The learned potential PET-MAD proposed the forms. Each defect is in its lowest held charge, and a group such as OH is whole unless a note says otherwise. A layer's band edges are calculated apart, in the same functional on a k-mesh, and lined up by the potential at its inner atoms. They are the bulk material's, and lack a thin layer's confinement, though a monolayer's are those of the lone sheet. A crystal's have r²SCAN's shift from spin–orbit coupling, which nothing else has, and a glass's lie in the tails of its bands. Against 10 measured activation energies of H₂'s reaction with dangling bonds and of the H's loss, with zero-point terms, HSE06 was 0.35 eV off on average (16% of their size). That missed our marks, but beat predicting no change between like cases. The others' mean misses were: HISS 0.36 eV (17%), r²SCAN 0.39 eV (18%). At the Si and Ge of a channel, its barriers counted from H₂ in the gas were on average 0.33 eV too low (21%), and its energies to free an H atom 0.48 eV too high (18%). Some of the measured barriers count from H₂ dissolved in the oxide, which could move that first error by 0.1 eV (6%) either way. Those are all in Si, SiGe, SiC or SiO₂, and no other material's, passivant's or step's energy was checked. r²SCAN's anharmonic X–H stretches were on average 2.6% from 12 measured ones, some of them on free surfaces. That failed our check, as it did no better between like cases than predicting no change. Against 10 measured levels of dangling bonds at Si and SiC under SiO₂, HSE06 was 0.58 eV off on average (28% of the gap). That failed our check, as it did no better between like cases than predicting no change. On Si its +1/0 levels were on average 0.31 eV too low (28%), and its 0/−1 levels 0.13 eV too high (12%). On SiC those of a C adatom over a second-layer C, which may not be the measured centre, were 2.01 eV too high (62%). On the hollow site, which was tried afterwards, its +1/0 level was 0.43 eV too low (13%), and its 0/−1 level 0.92 eV too high (28%). Against 46 measured levels of main-group defects in bulk crystals, placed in the middle of such stacks' channels, HSE06 gave a value for 43, and was 0.13 eV off on average (7% of the gap). That missed our marks, but beat predicting no change between like cases. Against 24 measured levels of transition metals placed likewise, HSE06 was 0.18 eV off on average (13% of the gap). That passed our check. Against 9 measured levels in insulators, which are less surely assigned, HSE06 gave a value for 7, and was 0.54 eV off on average (8% of the insulator's calculated gap), mostly too low. That missed our marks, but beat predicting no change between like cases. Against 36 measured valence offsets at insulators, HSE06 was 0.73 eV off on average (36% of their size), mostly too low. That missed our marks, but beat predicting no change between like cases. HSE06's isotropic hyperfine couplings were a median of 22% from 9 measured ones. That missed our marks, but beat predicting no change between like cases. For Al₂O₃ on 4H-SiC(0001), the HSE06 barrier for holes from 4H-SiC into amorphous Al₂O₃, at its (0001) face, is 0.25 eV (14%) under one laboratory's measurement. For Al₂O₃ on 4H-SiC(0001), the HSE06 barrier for electrons from 4H-SiC into amorphous Al₂O₃, at its (0001) face, is 0.89 eV (57%) under one laboratory's measurement. On Al₂O₃ on 4H-SiC(0001): The disorder of so small a cell leaves a built-in field of about 0.9 V/nm in the film, in HSE06, which shifts its levels with depth."], "members": [{"member": "N in place of the Si", "HSE06": 3.08, "HISS": 3.46, "TASK": 2.55, "r²SCAN": 2.57}, {"member": "P in place of the Si", "note": "With the passivant: In HSE06's charge −2 every held start rebonded, so that the defect left the site at which it was made, or spread into the glass. A level to a charge that stayed includes that rearrangement, which needn't be undone when the carrier returns.", "HSE06": 3.76, "HISS": 4.22, "TASK": 3.48, "r²SCAN": 3.3}], "agreement": {"margin": 0.05, "HISS against HSE06": {"on_each_member's_sign": {"agree": 2, "disagree": 0}, "on_each_pair's_order": {"agree": 1, "disagree": 0}, "mean_difference": 0.42, "mean_absolute_difference_as_percent_of_the_mean_size": 12.3, "mean_absolute_difference_in_changes_between_members_as_percent_of_their_mean_size": 11.8}, "TASK against HSE06": {"on_each_member's_sign": {"agree": 2, "disagree": 0}, "on_each_pair's_order": {"agree": 1, "disagree": 0}, "mean_difference": -0.405, "mean_absolute_difference_as_percent_of_the_mean_size": 11.8, "mean_absolute_difference_in_changes_between_members_as_percent_of_their_mean_size": 36.8}, "r²SCAN against HSE06": {"on_each_member's_sign": {"agree": 2, "disagree": 0}, "on_each_pair's_order": {"agree": 1, "disagree": 0}, "mean_difference": -0.485, "mean_absolute_difference_as_percent_of_the_mean_size": 14.2, "mean_absolute_difference_in_changes_between_members_as_percent_of_their_mean_size": 7.4}}}, {"quantity": "the level −1/−2 with the passivant, in eV over the valence edge of 4H-SiC", "methods_and_checks": ["Plane-wave PAW DFT, with waves that fade out about a cutoff of 510 eV and end at 561, the one k-point (¼, ¼, ¼) and 0.01 eV of Gaussian smearing. The meta-GGA r²SCAN and the screened hybrid HSE06 each relaxed all the atoms, at a fixed lattice. The learned potential PET-MAD proposed the forms. Each defect is in its lowest held charge, and a group such as OH is whole unless a note says otherwise. A layer's band edges are calculated apart, in the same functional on a k-mesh, and lined up by the potential at its inner atoms. They are the bulk material's, and lack a thin layer's confinement, though a monolayer's are those of the lone sheet. A crystal's have r²SCAN's shift from spin–orbit coupling, which nothing else has, and a glass's lie in the tails of its bands. Against 10 measured activation energies of H₂'s reaction with dangling bonds and of the H's loss, with zero-point terms, HSE06 was 0.35 eV off on average (16% of their size). That missed our marks, but beat predicting no change between like cases. The others' mean misses were: HISS 0.36 eV (17%), r²SCAN 0.39 eV (18%). At the Si and Ge of a channel, its barriers counted from H₂ in the gas were on average 0.33 eV too low (21%), and its energies to free an H atom 0.48 eV too high (18%). Some of the measured barriers count from H₂ dissolved in the oxide, which could move that first error by 0.1 eV (6%) either way. Those are all in Si, SiGe, SiC or SiO₂, and no other material's, passivant's or step's energy was checked. r²SCAN's anharmonic X–H stretches were on average 2.6% from 12 measured ones, some of them on free surfaces. That failed our check, as it did no better between like cases than predicting no change. Against 10 measured levels of dangling bonds at Si and SiC under SiO₂, HSE06 was 0.58 eV off on average (28% of the gap). That failed our check, as it did no better between like cases than predicting no change. On Si its +1/0 levels were on average 0.31 eV too low (28%), and its 0/−1 levels 0.13 eV too high (12%). On SiC those of a C adatom over a second-layer C, which may not be the measured centre, were 2.01 eV too high (62%). On the hollow site, which was tried afterwards, its +1/0 level was 0.43 eV too low (13%), and its 0/−1 level 0.92 eV too high (28%). Against 46 measured levels of main-group defects in bulk crystals, placed in the middle of such stacks' channels, HSE06 gave a value for 43, and was 0.13 eV off on average (7% of the gap). That missed our marks, but beat predicting no change between like cases. Against 24 measured levels of transition metals placed likewise, HSE06 was 0.18 eV off on average (13% of the gap). That passed our check. Against 9 measured levels in insulators, which are less surely assigned, HSE06 gave a value for 7, and was 0.54 eV off on average (8% of the insulator's calculated gap), mostly too low. That missed our marks, but beat predicting no change between like cases. Against 36 measured valence offsets at insulators, HSE06 was 0.73 eV off on average (36% of their size), mostly too low. That missed our marks, but beat predicting no change between like cases. HSE06's isotropic hyperfine couplings were a median of 22% from 9 measured ones. That missed our marks, but beat predicting no change between like cases. For Al₂O₃ on 4H-SiC(0001), the HSE06 barrier for holes from 4H-SiC into amorphous Al₂O₃, at its (0001) face, is 0.25 eV (14%) under one laboratory's measurement. For Al₂O₃ on 4H-SiC(0001), the HSE06 barrier for electrons from 4H-SiC into amorphous Al₂O₃, at its (0001) face, is 0.89 eV (57%) under one laboratory's measurement. On Al₂O₃ on 4H-SiC(0001): The disorder of so small a cell leaves a built-in field of about 0.9 V/nm in the film, in HSE06, which shifts its levels with depth."], "members": [{"member": "N in place of the Si", "note": "In HSE06 these two charges are never the lowest together.", "HSE06": 3.04, "HISS": 3.5, "TASK": 2.59, "r²SCAN": 2.65}, {"member": "P in place of the Si", "note": "In HSE06 these two charges are never the lowest together. With the passivant: In HSE06's charge −2 every held start rebonded, so that the defect left the site at which it was made, or spread into the glass. A level to a charge that stayed includes that rearrangement, which needn't be undone when the carrier returns.", "HSE06": 3.48, "HISS": 3.88, "TASK": 3.19, "r²SCAN": 3.09}], "agreement": {"margin": 0.05, "HISS against HSE06": {"on_each_member's_sign": {"agree": 2, "disagree": 0}, "on_each_pair's_order": {"agree": 1, "disagree": 0}, "mean_difference": 0.43, "mean_absolute_difference_as_percent_of_the_mean_size": 13.2, "mean_absolute_difference_in_changes_between_members_as_percent_of_their_mean_size": 13.6}, "TASK against HSE06": {"on_each_member's_sign": {"agree": 2, "disagree": 0}, "on_each_pair's_order": {"agree": 1, "disagree": 0}, "mean_difference": -0.37, "mean_absolute_difference_as_percent_of_the_mean_size": 11.3, "mean_absolute_difference_in_changes_between_members_as_percent_of_their_mean_size": 36.4}, "r²SCAN against HSE06": {"on_each_member's_sign": {"agree": 2, "disagree": 0}, "on_each_pair's_order": {"agree": 1, "disagree": 0}, "mean_difference": -0.39, "mean_absolute_difference_as_percent_of_the_mean_size": 12.0, "mean_absolute_difference_in_changes_between_members_as_percent_of_their_mean_size": 0.0}}}]}